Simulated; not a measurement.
{"formula": "Lu2Ni3B6", "space_group": "Cmmm", "property": "a calculation that gave no result", "of": {"calculation": "the spins' linear response", "settings": {"transition": "Curie", "functional": "r2SCAN"}}, "method": {"name": "the spins' linear response, for the crystal as relaxed in r²SCAN", "program": "dft"}, "caution": "The crystal's structure or ground state is in some doubt; see the notes after the results.", "structure": {"cell": {"a": 7.598, "b": 8.557, "c": 3.401}, "sites": [["Lu", "4i", 0, 0.2239, 0], ["Ni", "2c", 0.5, 0, 0.5], ["Ni", "4g", 0.2737, 0, 0], ["B", "4h", 0.1125, 0, 0.5], ["B", "8q", 0.2331, 0.3497, 0.5]], "relaxed_in": "r²SCAN", "starting_structure": "a measured one from the Crystallography Open Database"}, "ground_state": {"method": "r²SCAN", "program": "dft", "energy_above_hull_meV_per_atom": 0, "magnetic_order": "ferromagnetic", "kind_of_order_is_decided_in_this_method": false}, "notes_on_the_results": {"notes": ["The calculation in r²SCAN gave no ordering temperature. In this calculation the moments die, so there is nothing to couple.", "The remaining notes are on the crystal's structure and ground state.", "The magnetic order is undecided, since the lowest states are too close to rank with confidence. DFT often gives a metal weak moments that the real one lacks, so this one's may not be real."]}, "run_times": {"this_calculation": ["r²SCAN single point (11 atoms, 128 k-points, spin-polarised, light settings): 13 s on 4 vCPUs (AMD EPYC)."]}}